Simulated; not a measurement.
{"material": "amorphous Si₂₇As₂₀Te₅₃", "nominal_atomic_percent": {"As": 20.0, "Si": 27.0, "Te": 53.0}, "how_its_cells_were_made": "A learned potential (a NEP) cooled 6 melts of about 100 atoms (starting temperature 1200 K) at 0.7 K/ps, under 0.3 GPa, and another, PET-MAD, annealed them. VASP, in r²SCAN+rVV10 without spin, then relaxed each glass's atoms and volume at 0 K. The melts were cooled under a load, which was chosen to bring six trial glasses near their measured densities. So fast a quench leaves more disorder than a real glass has, and the composition may really crystallise or unmix.", "cell": "Number 2 of 6. One cell's values scatter about the glass's.", "atoms_in_the_cell": {"As": 20, "Si": 27, "Te": 53}, "structure": {"method": "A learned potential's quench, last relaxed in r²SCAN+rVV10 by our DFT code.", "cubic_cell_side_angstrom": 15.008, "positions_angstrom": {"As": [[0.15, 14.64, 6.63], [2.8, 1.42, 3.8], [10.07, 0.1, 12.88], [3.82, 10.8, 13.86], [13.12, 13.82, 1.98], [11.66, 6.47, 14.24], [1.82, 5.94, 5.61], [5.35, 3.84, 2.5], [12.96, 5.92, 4.16], [1.28, 1.05, 13.44], [7.93, 14.37, 0.53], [13.19, 5.95, 12.37], [6.19, 11.42, 13.44], [4.16, 6.72, 11.51], [1.51, 9.18, 11.59], [12.94, 10.21, 3.28], [13.78, 3.69, 7.7], [14.24, 14.63, 13.16], [7.28, 9.65, 14.84], [7.86, 0.97, 13.6]], "Si": [[9.82, 14.16, 10.7], [11.38, 7.13, 5.49], [5.96, 13.11, 0.09], [8.32, 2.33, 2.14], [14.86, 7.08, 4.99], [3.11, 12.87, 12.83], [1.09, 1.53, 5.56], [10.69, 5.64, 7.17], [5.89, 6.31, 13.08], [9.83, 13.92, 3.98], [14.31, 8.21, 6.96], [5.7, 3.31, 11.25], [14.41, 4.38, 13.67], [13.32, 12.51, 4.01], [0.27, 10.14, 9.84], [8.64, 8.86, 12.98], [6.23, 10.86, 5.34], [0.48, 1.68, 0.57], [12.41, 5.33, 8.73], [7.96, 7.81, 6.26], [7.03, 12.37, 3.8], [0.87, 4.78, 7.42], [0.72, 12.82, 12.48], [3.61, 10.28, 11.55], [13.91, 7.08, 8.95], [6.79, 1.21, 9.27], [12.9, 3.95, 5.54]], "Te": [[8.5, 10.19, 10.8], [1.24, 9.67, 7.57], [4.67, 1.11, 10.69], [11.04, 9.0, 13.77], [4.13, 12.52, 10.52], [11.56, 4.47, 10.95], [4.9, 5.06, 9.6], [8.29, 6.43, 12.38], [2.1, 13.97, 8.28], [12.15, 9.39, 6.39], [4.14, 14.69, 14.27], [11.63, 13.4, 5.68], [8.89, 3.11, 14.82], [4.17, 11.81, 6.44], [4.08, 3.47, 4.86], [5.24, 8.79, 10.36], [6.49, 2.55, 7.21], [9.7, 12.91, 14.27], [9.22, 11.77, 2.71], [1.95, 3.2, 1.96], [14.88, 12.64, 10.07], [12.91, 11.46, 0.91], [4.5, 14.59, 6.72], [14.02, 2.16, 4.21], [0.39, 9.08, 3.45], [0.57, 12.58, 5.06], [5.37, 8.97, 3.88], [5.55, 7.71, 0.15], [0.66, 14.4, 1.64], [13.57, 7.45, 0.8], [8.16, 2.8, 10.73], [5.17, 3.94, 13.63], [7.82, 13.9, 9.19], [7.66, 14.42, 5.14], [2.2, 2.63, 7.63], [1.03, 3.26, 12.08], [0.81, 6.13, 14.84], [13.66, 1.1, 11.0], [9.35, 7.66, 4.14], [13.08, 8.98, 10.35], [1.13, 6.05, 9.63], [13.21, 2.75, 0.17], [10.44, 3.47, 5.86], [7.95, 10.21, 7.04], [7.73, 4.32, 3.56], [5.61, 7.03, 5.84], [11.64, 0.2, 9.29], [10.44, 0.97, 2.6], [0.2, 10.52, 13.46], [4.98, 12.39, 2.33], [8.69, 6.53, 8.31], [10.76, 11.79, 10.74], [6.02, 1.28, 2.12]]}}, "density": {"method": "The volume that VASP's r²SCAN+rVV10 gave after the learned potential's quench.", "known_error": "It was about 4% under the measured density in 32 chalcogenide glasses and films.", "g_per_cm3": 4.43}, "thermal_conductivity": {"method": "Calculated by the harmonic theory of Allen and Feldman, in r²SCAN+rVV10 without spin, by our plane-wave PAW DFT code. That relaxed the cell's atoms again at its volume, to 0.003 eV/Å, and found its force constants by perturbation theory, at 300 eV and Γ. They were interpolated to 4×4×4 wavevectors. The long-ranged forces of the Born charges are left out in this cell, where the filled and empty levels at that k-point, which may be a defect's, lie within 0.5 eV, and the levels there are smeared by 0.05 eV. A mode's diffusivity sums its couplings to the others by the heat flux, and we gave that sum's delta function a Gaussian's standard deviation of 0.37 meV, which is four spacings of the lower half of the modes. The modes have Bose–Einstein statistics, and the structure is frozen at every temperature. Anharmonicity, the long free paths of sound waves, any electrons' heat and a film's interfaces are left out.", "known_error": "It usually reads low, and it failed its check on changes. For about 35 chalcogenide glasses and films at room temperature, it gave a median of about 0.75 of the measured value, and 0.6 to 1.15 for eight in ten. Most bulk selenides read about 0.7, as did Ge₂Sb₂Te₅, the best-measured film, while one laboratory's films and two Te-rich glasses mostly read high. It followed the changes among bulk Ge–Ga–Se glasses, but among like tellurides it did worse than assuming none. Other temperatures are unchecked, and many such glasses soften or crystallise below 600 K.", "at_300_k_w_per_m_k": 0.114, "along_x_y_and_z_at_300_k_w_per_m_k": [0.105, 0.136, 0.101], "by_temperature_w_per_m_k": {"100 K": 0.105, "150 K": 0.11, "200 K": 0.112, "250 K": 0.113, "300 K": 0.114, "400 K": 0.115, "500 K": 0.115, "600 K": 0.115}}, "run_times": ["r²SCAN+rVV10 relaxation, perturbation theory and Allen–Feldman sums in our DFT code (100 atoms): 706 s on 16 vCPUs (AMD EPYC)."]}